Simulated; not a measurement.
{"formula": "CaAu2Zn2", "space_group": "I4/mmm", "property": "relaxed structure and formation energy", "method": {"name": "r²SCAN", "program": "our DFT code", "known_error": "On alloys and other crystals with few anions or none in our tests, it missed measured formation enthalpies by 0.05 eV per atom and volumes by 1.5% on average. Its competing phases and elements may have used any of our builds. Put on one zero, their energies agreed within 0.13 meV per atom in nine of ten, but about one magnetic run in fifty ended in another state."}, "notes": ["A learned potential took the relaxation's first steps, and DFT finished it. No distortion of lower symmetry was looked for, except any that an order of spins or orbitals brings, so the crystal may be unstable against one.", "The values with spin–orbit coupling rest on a further run, with no atom moved. All the others leave it out. In our tests on six compounds, our DFT code and VASP differed by 0.01 eV per atom on average in the coupling's effect on the formation energy.", "The hull is built from a list of measured and predicted phases of these elements, in the same method. Most of those were relaxed by a learned potential and then loosely by DFT, which in a few left the potential's cell as it was.", "In our tests the cohesive energies of 22 transition metals missed by 0.4 eV per atom on average, and a compound carries its elements' errors in proportion.", "The states at the Fermi level are averaged over about 0.1 eV.", "The formation energy is relative to fcc Ca, fcc Au and hcp Zn.", "Our list of phases has no other structure of this formula, so none was compared."], "structure": {"cell": {"a": 4.048, "c": 12.134}, "sites": [["Ca", "2a", 0, 0, 0], ["Au", "4e", 0, 0, 0.3867], ["Zn", "4d", 0, 0.5, 0.25]], "relaxed_in": "r²SCAN", "before_relaxation": {"source": "a calculated one from the Open Quantum Materials Database", "space_group": "I4/mmm", "cell": {"a": 4.065, "c": 12.423}, "sites": [["Ca", "2a", 0, 0, 0], ["Au", "4e", 0, 0, 0.3885], ["Zn", "4d", 0, 0.5, 0.25]]}}, "values": {"formation_energy_eV_per_atom": -0.548, "energy_above_hull_meV_per_atom": 0, "cohesive_energy_eV_per_atom": 2.92, "band_gap_eV": 0.0, "states_at_fermi_level_per_eV_per_atom": 0.39, "unenhanced_sommerfeld_coefficient_mJ_per_K2_per_mol_of_atoms": 0.92, "density_g_per_cm3": 9.43, "volume_Å3_per_atom": 19.88, "magnetic_order": "none", "formation_energy_with_spin_orbit_eV_per_atom": -0.563, "band_gap_with_spin_orbit_eV": 0.0, "states_at_fermi_level_with_spin_orbit_per_eV_per_atom": 0.39, "dimensions_of_bonding": 3, "is_polar": false, "nearest_neighbours_Å": {"Au–Zn": 2.62, "Ca–Au": 3.18}, "neighbours": {"Ca": "8 Au at 3.18 Å and 8 Zn at 3.65 Å", "Au": "4 Zn at 2.62 Å, 1 Au at 2.75 Å and 4 Ca at 3.18 Å", "Zn": "4 Au at 2.62 Å, 4 Zn at 2.86 Å and 4 Ca at 3.65 Å"}, "lowest_mixture_of_other_formulas": [{"formula": "CaAu2Zn", "space_group": "Pnma", "share_of_atoms": 0.533, "formation_energy_eV_per_atom": -0.64, "structure_is_from": "OQMD"}, {"formula": "CaAu2Zn4", "space_group": "P4_2/mnm", "share_of_atoms": 0.467, "formation_energy_eV_per_atom": -0.439, "structure_is_from": "Alexandria"}], "energy_above_that_mixture_meV_per_atom": -2}, "notes_on_the_results": {"notes": ["The relaxed crystal is itself among the listed phases, one from OQMD.", "No lower state came from starting with parallel spins."]}, "run_times": {"relaxation_and_ground_state": ["The learned potential PET-MAD, first guess at the structure, which DFT may not use (5 atoms): 13 s on 4 vCPUs (AMD EPYC).", "Our DFT code, r²SCAN single point, 5 runs (5 atoms): from 7 s (288 k-points, spin-polarised, light settings) to 8 s (100 k-points, spin-polarised) on 4 vCPUs (AMD EPYC), summing to 36 s.", "Our DFT code, r²SCAN relaxation, 2 runs (5 atoms, 5 steps): 13 s (400 k-points) and 16 s (864 k-points) on 4 vCPUs (AMD EPYC).", "Our DFT code, r²SCAN single point with band energies (5 atoms, 512 k-points, bands at 187 k-points): 14 s on 4 vCPUs (AMD EPYC).", "Our DFT code, r²SCAN single point with density of states (5 atoms, 243 k-points, 1,944-point k-mesh for the density of states): 9 s on 4 vCPUs (AMD EPYC).", "Our DFT code, r²SCAN+SOC single point with density of states (5 atoms, 243 k-points, 1,944-point k-mesh for the density of states): 14 s on 16 vCPUs (AMD EPYC).", "Together these used 10 vCPU-minutes."]}}